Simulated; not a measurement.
{"formula": "Zr3Ru4Ga", "space_group": "P4/mmm", "property": "orbital make-up of the electronic states", "method": {"name": "r²SCAN, with Löwdin's projections of the states", "program": "our DFT code", "known_error": "In our tests on 61 crystals, our DFT code and VASP agreed within 0.05 eV on a centre and 1 point on a share nine times in ten, but another choice of orbitals often changes a share by 10 to 60% of itself, and typically moves a centre by 0.1 eV, or by 0.3 for an early metal's d and 0.7 for a metal's p."}, "notes": ["Our DFT code projects the states on free atoms' orbitals, made orthogonal by Löwdin's method, and our own script averages over energy, so counts and shares are approximate.", "A shell's centre is the mean energy of the middle 80% of its filled states, over all its element's atoms, and its marks are the means around their 10% and 90% points. Its count includes its share of the bonds, so a formally empty shell has one too.", "Energies are from the Fermi level, and states are counted down to −12 eV, or −17 for Zr 4d, Ga 4s and Ga 4p. A shell may have gaps between its marks, so its centre is a mean and needn't be a level. Weight in a distant band can pull a mark far out, and the centre too.", "Densities of states are of both spins, and are converged to about 5%, except beside narrow peaks and in dips. Those at the Fermi level are averaged over about 0.1 eV, so beside a steep edge they take in its tail.", "The rest of the states lies in shells that aren't named, such as most elements' outer s, or in no orbital, as between the atoms. Most metals' empty p shells aren't projected on, so their neighbours' counts and shares take in part of that weight."], "values": {"filled_shells": {"Zr 4d": {"electrons_per_atom": 2.9, "centre_eV": -2.77, "lower_mark_eV": -4.3, "upper_mark_eV": -1.0}, "Ru 4d": {"electrons_per_atom": 7.4, "centre_eV": -2.44, "lower_mark_eV": -4.1, "upper_mark_eV": -1.0}, "Ga 4s": {"electrons_per_atom": 1.1, "centre_eV": -7.27, "lower_mark_eV": -8.9, "upper_mark_eV": -3.4}, "Ga 4p": {"electrons_per_atom": 2.1, "centre_eV": -3.58, "lower_mark_eV": -6.5, "upper_mark_eV": -1.1}}, "states_at_the_fermi_level_per_eV_per_atom": 0.23, "mean_states_per_eV_per_atom_in_ranges_from_the_fermi_level": {"−1.5 to 0 eV": 0.79, "−0.3 to 0 eV": 0.26, "0 to 0.3 eV": 0.24, "0 to 1.5 eV": 0.62}, "shares_at_the_fermi_level_percent": {"Ru 4d": 45, "Zr 4d": 24, "Ga 4p": 8, "the rest": 23}, "states_at_the_fermi_level_per_eV_per_atom_of_its_element": {"Zr 4d": 0.15, "Ru 4d": 0.21, "Ga 4s": 0.008, "Ga 4p": 0.14}}, "structure": {"cell": {"a": 3.226, "c": 12.593}, "sites": [["Zr", "1a", 0, 0, 0], ["Zr", "2g", 0, 0, 0.2632], ["Ru", "2h", 0.5, 0.5, 0.1287], ["Ru", "2h", 0.5, 0.5, 0.3866], ["Ga", "1b", 0, 0, 0.5]], "relaxed_in": "r²SCAN", "starting_structure": "a calculated one from the Alexandria database"}, "ground_state": {"method": "r²SCAN", "program": "our DFT code", "energy_above_hull_meV_per_atom": 27, "magnetic_order": "none"}, "notes_on_the_results": {"notes": ["Within 1.5 eV of the Fermi level the density of states, per eV and atom and averaged over about 0.1 eV, is highest (1.42) at −1.00 eV. Within 1.5 eV of the Fermi level it is lowest (0.19) at +0.45 eV.", "The remaining notes are on the crystal's structure and ground state.", "The crystal lies 27 meV per atom above another structure of this formula, one built by analogy with a form of Zr₃Ru₄In, in space group R-3m."]}, "run_times": {"this_property": ["Our DFT code, r²SCAN single point with density of states (8 atoms, 363 k-points, 2,400-point k-mesh for the density of states): 12 s on 16 vCPUs (AMD EPYC)."]}}